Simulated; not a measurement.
{"formula": "InTi4Te8", "space_group": "R3m", "property": "electric field gradients and quadrupole couplings", "method": {"name": "r²SCAN+rVV10", "program": "dft", "known_error": "In our tests on 74 crystals, none a known magnet or with a U, 83 quadrupole couplings lay typically 10% from the measured ones, but small ones can be far off, and in four salts with nearly degenerate d orbitals Fe's Mössbauer splittings were mostly 1.6 to 3 times too large."}, "notes": ["The gradients are for atoms at rest. Vzz is the tensor's principal value of largest size. A coupling is the size of eQVzz/h, for the isotope's tabulated quadrupole moment Q (Stone, IAEA, INDC(NDS)-0833, 2021). A site's number counts its element's sites in the structure's order.", "Spin–orbit coupling is left out, which can move the gradients at and beside In and Te. In our tests it moved some heavy elements' by next to nothing, and Bi's in Bi₂Se₃ by over half.", "The gradients are those of the magnetic state, whose order, uneven filling of the orbitals or slight distortion can give a site a gradient or an asymmetry that the structure's symmetry forbids. Where it makes a site's atoms differ, the largest is given. An NQR line leaves out the hyperfine field of that order, which would split it.", "The remaining notes are on the crystal's structure and ground state.", "r²SCAN+rVV10 can choose the wrong magnetic order, or give one to a crystal that really has none."], "caution": "The crystal's structure or ground state is in some doubt; see the notes after the results.", "structure": {"cell": {"a": 8.047, "c": 19.854}, "sites": [["In", "3a", 0, 0, 0], ["Ti", "3a", 0, 0, 0.3818], ["Ti", "9b", 0.1924, 0.8076, 0.1988], ["Te", "3a", 0, 0, 0.1379], ["Te", "3a", 0, 0, 0.6261], ["Te", "9b", 0.1695, 0.8305, 0.4489], ["Te", "9b", 0.1833, 0.8167, 0.9463]], "relaxed_in": "r²SCAN+rVV10", "starting_structure": "a calculated one from the Alexandria database"}, "values": {"sites": {"In": {"Vzz_1e21_V_per_m2": -3.23, "asymmetry": 0.0, "Vzz_axis": "along c (towards a neighbouring Te)", "isotope": "115In", "quadrupole_coupling_size_MHz": 60.3, "highest_NQR_line_MHz": 10.0}, "Ti1": {"Vzz_1e21_V_per_m2": 1.24, "asymmetry": 0.0, "isotope": "49Ti", "quadrupole_coupling_size_MHz": 7.43, "highest_NQR_line_MHz": 1.59}, "Ti2": {"Vzz_1e21_V_per_m2": -2.81, "asymmetry": 0.53, "isotope": "49Ti", "quadrupole_coupling_size_MHz": 16.8, "highest_NQR_line_MHz": 3.5}, "Te1": {"Vzz_1e21_V_per_m2": 26.9, "asymmetry": 0.0}, "Te2": {"Vzz_1e21_V_per_m2": -2.23, "asymmetry": 0.0}, "Te3": {"Vzz_1e21_V_per_m2": -2.99, "asymmetry": 0.54}, "Te4": {"Vzz_1e21_V_per_m2": 21.1, "asymmetry": 0.22}}}, "ground_state": {"method": "r²SCAN+rVV10", "program": "dft", "energy_above_hull_meV_per_atom": 19, "magnetic_order": "antiferromagnetic"}, "notes_on_the_results": {"notes": ["By Löwdin's projections, In's p orbital along the axis of Vzz holds 0.61 electrons, and the two across it 0.58 each on average. These counts move charge from anions to cations, so they compare only between sites with like neighbours, and to about 0.03 electron. In our tests an imbalance of under 0.2 electron followed the gradient poorly.", "The remaining notes are on the crystal's structure and ground state.", "The crystal's relaxation began in space group F-43m with 13 atoms in the primitive cell, and didn't keep that symmetry.", "Against the structure on which the magnetic orders were first compared, the lowest one's relaxation shifts atoms by up to 0.11 Å.", "Calculated moments can open a gap as narrow as this crystal's in one that is really a metal, as r²SCAN's do in TaSe₂, though a real gap may also be wider."]}, "run_times": {"this_property": ["r²SCAN+rVV10 single point with electric field gradients (26 atoms, 108 k-points, spin-polarised): 2.6 min on 16 vCPUs (Intel Xeon).", "r²SCAN+rVV10 single point (26 atoms, 108 k-points, spin-polarised): 2.6 min on 16 vCPUs (Intel Xeon).", "Together these used 83 vCPU-minutes."]}}